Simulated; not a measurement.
{"formula": "TaO(PO4)", "space_group": "Cc", "property": "band gap under pressure", "method": {"name": "r²SCAN, from cells of slightly less and more volume with the shape and atoms relaxed, at 0 K", "program": "dft", "known_error": "In our tests of r²SCAN on nine mostly stiff crystals without moments, the gap's dE/d ln V was on average 1.0 eV from the measured one and its dE/dP 7 meV per GPa, though a soft crystal's error per GPa can be many times that."}, "notes": ["The slopes leave out spin–orbit coupling, which can change them.", "The remaining notes are on the crystal's structure and ground state.", "In a wide-gap oxide of Ti, V, Nb, Ta, Mo or W, the gap in r²SCAN is typically 0 to 15% below the measured edge of absorption, by our tests."], "caution": "Some of these results are doubtful; see the notes after them.", "structure": {"cell": {"a": 7.442, "b": 7.404, "c": 7.486, "beta": 120.39}, "sites": [["Ta", "4a", 0, 0.247, 0], ["P", "4a", 0.2432, 0.3734, 0.7435], ["O", "4a", 0.0731, 0.4941, 0.5761], ["O", "4a", 0.149, 0.2538, 0.8406], ["O", "4a", 0.2447, 0.1791, 0.2448], ["O", "4a", 0.337, 0.2547, 0.6453], ["O", "4a", 0.4144, 0.4925, 0.9125]], "relaxed_in": "r²SCAN", "starting_structure": "a calculated one from the Open Quantum Materials Database"}, "values": {"gap_slope_with_pressure_meV_per_GPa": -0.8, "gap_slope_with_log_volume_eV": 0.04, "least_direct_gap_slope_with_log_volume_eV": 0.04, "hydrostatic_bulk_modulus_GPa": 49.7}, "ground_state": {"method": "r²SCAN", "program": "dft", "energy_above_hull_meV_per_atom": 20, "band_gap_eV": 4.21, "band_gap_with_spin_orbit_eV": 4.15, "magnetic_order": "none"}, "notes_on_the_results": {"notes": ["With 2% less and more volume (steps of 0.02 in ln V), and the shape and atoms relaxed, the pressure changes by +1.06 and −0.93 GPa, which is a bulk modulus of 49.7 GPa. Each 1% of volume changes a by −0.17%, b by 0.90% and c by 0.19%, and the angles too.", "The r²SCAN gap changes by −4 meV when squeezed and by −3 meV when stretched, so dE/d ln V is 0.04 eV and dE/dP is −0.8 meV per GPa. The two sides differ, so that slope is rough.", "The gap stays direct, so the least direct gap has nearly the same slope.", "A slope of under 1 eV in the volume is within the method's error, so even its sign is unsure.", "The remaining notes are on the crystal's structure and ground state.", "The crystal lies 20 meV per atom above another structure of this formula, one from the Materials Project in space group Pnma."]}, "run_times": {"this_property": ["r²SCAN relaxation in a fixed cell, 7 runs (14 atoms, 243 k-points): from 13 s (1 step) to 54 s (7 steps) on 16 vCPUs, summing to 3.5 min.", "r²SCAN single point with band energies, 3 runs (14 atoms): from 22 s (63 k-points, bands at 44 k-points) to 23 s (54 k-points, bands at 43 k-points) on 4 vCPUs (Intel Xeon), summing to 68 s.", "Together these used 60 vCPU-minutes."]}}